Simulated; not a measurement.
{"material": "bilayer As₂S₃", "family": "van der Waals bilayers", "design": {"layer": "As2S3"}, "joint": "bilayer As₂S₃", "method": "Two layers in vacuum, at 0 K, with their atoms and lattice relaxed in r²SCAN+rVV10 (PAW, 500 eV, and 700 eV for the lattice). They are also pressed up to 1.2 Å closer and relaxed again, and the lower minimum is kept. Stiffnesses are those between the layers' centres of mass, with each plane of atoms free to move as a whole, and that for shear is the mean of two directions. The parted layers keep the joint's lattice. Where a crystal has two unlike gaps that alternate, only one is calculated. Band gaps are found on a k-mesh, where any spin–orbit shift is r²SCAN's, and any shift to HSE06 is interpolated from a mesh that may be coarser. Energies and forces have no spin–orbit coupling or dipole correction. No other stacking, magnetic order or charge-density wave is sought.", "check_against_measurements": {"summary": "Against the shear modes of few-layer graphene, hBN and 18 stacks of chalcogenides, measured by Raman scattering or pump and probe, the mean shear stiffness was 38% off in a change between two of them, and it met the check's bar only without Bi₂Te₃ (Zhao et al., 2014), which had been set aside beforehand. It was too low in every case, and by 26 to 62% in the tellurides, among them MnBi₂Te₄ (Bartram et al., 2022), the only magnet or ternary, and one crystal's softer direction was threefold off (Froehlicher et al., 2017). Against breathing modes the normal stiffness was too low in 17 of 20 crystals, and most of its error is from Bi₂Te₃ and MnBi₂Te₄, whose measurements others contradict. The gap was 0.15 Å wider on average than 26 bulk crystals' (Crystallography Open Database), or 0.08 Å without the four whose outermost atoms are pnictogens. The work of separation missed its bar, and at 0.19 J/m² off in a change did no better than predicting none.", "properties": {"shear stiffness": {"bar": "met", "least_change_taken_as_resolved": "40%"}, "normal stiffness": {"bar": "missed, with an error in a change of 76% on all 20 crystals, against a bar of 28%, and 104% for predicting no change", "least_change_taken_as_resolved": "80%"}, "gap between the layers": {"bar": "missed, with an error in a change of 0.33 Å, against a bar of 0.15, and 0.64 for predicting no change", "least_change_taken_as_resolved": "0.35 Å"}}, "failed": {"work of separation": "an error in a change of 0.19 J/m², against a bar of 0.10 and 0.19 for predicting no change"}}, "start": "The layers began as they lie in a library's structure of the crystal, which a learned potential had relaxed. Their gap began at 2.43 Å. Once relaxed, they were pressed 1.2 Å closer and relaxed again, which led to the same energy, within 0.002 J/m².", "spins": "The calculation has no spin polarisation.", "k_mesh": [13, 5], "values": {"normal_stiffness_GPa_per_nm": 56.5, "breathing_mode_per_cm": 43.9, "breathing_mode_share_of_rigid_motion": 1.0, "shear_stiffness_GPa_per_nm": 15.7, "shear_modes_per_cm": [14.9, 29.1], "gap_between_outermost_nuclei_angstrom": 2.135, "nearest_atoms": "S–S", "nearest_distance_angstrom": 3.28, "work_of_separation_J_per_m2": 0.264, "rigid_pull_angstrom_and_J_per_m2": [[-0.361, 0.0539], [-0.181, 0.0113], [-0.001, 0.0], [0.179, 0.0077], [0.359, 0.0261], [0.539, 0.0495], [0.719, 0.0745], [0.899, 0.0989], [1.079, 0.1215]], "one_layer_as_it_lies_in_the_joint": {"method": "HSE06 plus r²SCAN's spin–orbit shift", "band_gap_eV": 3.1}, "bilayer": {"method": "HSE06 plus r²SCAN's spin–orbit shift", "band_gap_eV": 2.98}}, "structure_before_relaxing": {"lattice_angstrom": [[4.5163, 0.0, 0.0], [-0.094, 11.5755, 0.0], [0.0, 0.0, 22.68]], "symbols": ["As", "S", "S", "S", "As", "As", "S", "S", "S", "As", "As", "S", "S", "S", "As", "As", "S", "S", "S", "As"], "positions_angstrom": [[2.857, 5.947, 8.074], [4.417, 7.509, 7.411], [4.138, 4.329, 9.121], [2.162, 6.896, 10.028], [0.585, 8.437, 9.396], [2.89, 2.649, 8.141], [1.833, 10.117, 8.416], [2.206, 1.721, 10.126], [4.467, 1.109, 7.509], [0.646, 0.159, 9.462], [3.776, 11.417, 13.218], [2.589, 1.458, 14.264], [-0.044, 10.467, 15.171], [2.216, 9.854, 12.554], [3.837, 3.139, 13.284], [1.532, 8.926, 14.539], [2.261, 4.679, 12.652], [0.005, 4.067, 15.269], [0.284, 7.246, 13.559], [1.565, 5.629, 14.606]], "layer": [0, 0, 0, 0, 0, 0, 0, 0, 0, 0, 1, 1, 1, 1, 1, 1, 1, 1, 1, 1]}, "structure": {"lattice_angstrom": [[4.3487, 0.0088, 0.0], [-0.0683, 11.3723, 0.0], [0.0, 0.0, 21.6]], "symbols": ["As", "S", "S", "S", "As", "As", "S", "S", "S", "As", "As", "S", "S", "S", "As", "As", "S", "S", "S", "As"], "positions_angstrom": [[2.715, 5.923, 7.658], [4.198, 7.511, 7.004], [4.005, 4.328, 8.713], [2.03, 6.813, 9.611], [0.51, 8.372, 8.991], [2.729, 2.69, 7.759], [1.798, 10.003, 8.022], [2.054, 1.8, 9.733], [4.229, 1.116, 7.101], [0.572, 0.198, 9.051], [3.709, 11.183, 12.55], [2.483, 1.378, 13.579], [0.051, 10.265, 14.5], [2.227, 9.581, 11.868], [3.77, 3.009, 12.61], [1.551, 8.691, 13.842], [2.25, 4.568, 11.99], [0.082, 3.87, 14.597], [0.275, 7.054, 12.888], [1.565, 5.458, 13.943]], "layer": [0, 0, 0, 0, 0, 0, 0, 0, 0, 0, 1, 1, 1, 1, 1, 1, 1, 1, 1, 1]}, "run_times": ["r²SCAN+rVV10 relaxation of the lattice in the DFT code, 2 runs (20 atoms): 410 to 1,412 s each on 16 vCPUs (AMD EPYC, Intel Xeon).", "r²SCAN+rVV10 relaxation, 3 runs (10 to 20 atoms): 19 to 203 s each on 16 vCPUs (AMD EPYC, Intel Xeon).", "r²SCAN+rVV10 single points, 9 runs (20 atoms): 139 to 288 s each on 16 vCPUs (AMD EPYC).", "r²SCAN+rVV10 band edges, 4 runs (10 to 20 atoms): 12 to 22 s each on 16 vCPUs (AMD EPYC).", "r²SCAN spin–orbit band edges (10 atoms): 218 s on 16 vCPUs (Intel Xeon).", "HSE06 band edges, 2 runs (10 to 20 atoms): 145 to 360 s each on 16 vCPUs (AMD EPYC, Intel Xeon).", "r²SCAN spin–orbit band edges (20 atoms): 186 s on 60 vCPUs (AMD EPYC)."]}